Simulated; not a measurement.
{"formula": "Ca2CoCuN", "space_group": "P4/mmm", "property": "magnetocrystalline anisotropy and orbital moments", "method": {"name": "r²SCAN with spin–orbit coupling, in the projected form, by second variation, summed by tetrahedra", "program": "dft", "known_error": "On 20 ferromagnetic metals in our tests, given their measured structures and orders, it had the measured easy direction for 16 and the anisotropy constant within a factor of two for 10, but another order can reverse its sign. r²SCAN has no unique form for spins that can tilt. On 60 random magnets with small cells, in the DFT code but with smearing, older PAW data and coarser k-meshes, the spin–orbit part in its multicollinear form, which we trust less, differed from the projected form's by a median of 21%, and had the other sign for 6. In the projected form, second variation came within 10% of self-consistent runs for 56 of the 58 of those that had both."}, "notes": ["In the calculated order, spins are opposed in all of the Co–Co pairs at 3.53 Å and in none at 4.98 Å. The real crystal's pattern can be another.", "The anisotropy is for 0 K, and includes the dipolar energy. We haven't tested the orbital moments against measurements.", "The remaining notes are on the crystal's structure and ground state.", "r²SCAN can give a metal moments that are too large, or that the real one lacks, and can choose the wrong order.", "r²SCAN puts the magnetic metals Cr, Fe and Co too low in energy beside many of their compounds, so this crystal's energy above the hull may be too high."], "values": {"anisotropy_constant_MJ_per_m3": -0.38, "anisotropy_energy_meV_per_magnetic_atom": -0.21, "easy_plane_at_right_angles_to": "c", "direction_is_clear_of_the_k_point_error": true, "orbital_moments_μB": {"spins along c": {"Co": 0.031}, "spins along a": {"Co": 0.053}}}, "structure": {"cell": {"a": 4.977, "c": 3.526}, "sites": [["Ca", "2e", 0, 0.5, 0.5], ["Co", "1a", 0, 0, 0], ["Cu", "1c", 0.5, 0.5, 0], ["N", "1b", 0, 0, 0.5]], "relaxed_in": "r²SCAN", "starting_structure": "a calculated one from the Alexandria database"}, "ground_state": {"method": "r²SCAN", "program": "dft", "energy_above_hull_meV_per_atom": 138, "magnetic_order": "antiferromagnetic"}, "notes_on_the_results": {"notes": ["Spin–orbit coupling is added to the collinear state by second variation. In r²SCAN the spin moments within atomic spheres are Co ±1.16 μB.", "The spins lie in the plane at right angles to c. Along c they cost 0.205 meV per magnetic atom more, so K = −0.376 MJ/m³, to within about 0.013 from the k-points and how they are summed.", "In meV per magnetic atom, the energy along a less that along c is made of −0.195 from spin–orbit coupling in second variation with smearing, −0.002 from removing the smearing and −0.008 from the dipolar fields between the atoms (without a sample's shape). Half the change in each element's spin–orbit energy is Ca −0.005, Co −0.176, Cu −0.003, N −0.012. That splits what two elements cause together equally between them, and would add up to the first part if second order were exact.", "Orbital moments are means over a site's atoms, projected on orthogonalised (Löwdin) atomic orbitals, in second variation, and positive where parallel to the atom's spin.", "The dipolar part is summed over the spin density of the run without spin–orbit coupling. It leaves out each atom's field on itself, taking an atom to be all the points that lie nearest to it. With touching spheres as the atoms, it would be −0.010 meV per magnetic atom, in place of −0.008.", "In its projected form, r²SCAN sees the spin density only along the direction that is being tested, so a tilt of the spins away from that direction has no exchange field.", "The finest k-mesh has 1,728 points. The directions' energies are summed on it by tetrahedra, which have no smearing but converge more slowly with the k-mesh. The density, the spin and orbital moments and the elements' shares have a Gaussian smearing of 0.1 eV. The PAW data and the cutoff, of 561 eV, are the defaults of the DFT code."]}, "run_times": {"this_property": ["r²SCAN single point (10 atoms, 216 k-points, spin-polarised): 27 s on 4 vCPUs (Intel Xeon).", "NumPy and SciPy, dipolar sum over the spin density: 8 s on 4 vCPUs (Intel Xeon).", "r²SCAN single point with force-theorem magnetic anisotropy, continued from the converged state (10 atoms, 216 k-points, 1,728-point k-mesh for the non-self-consistent bands, spin-polarised): 3.4 min on 4 vCPUs (Intel Xeon).", "Together these used 16 vCPU-minutes."]}}